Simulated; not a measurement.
{"property": "capture of carriers at a defect's level", "host": "α-quartz SiO₂", "formula": "SiO2", "space_group": "P3_221", "defect": "P on a site of O", "symbol": "P_O", "level": "(+2/+1)", "method": "Every value is calculated by DFT, and not measured, in our plane-wave PAW DFT code. Each is under its method's name: the screened hybrid HSE06; DD-r²SCAN, which is r²SCAN with a share of 1/ε∞ = 0.417 of unscreened exact exchange; the middle-range hybrid HISS; or plain r²SCAN, whose gap is too narrow. The cell has 144 sites, on r²SCAN's lattice, with one mean-value k-point and smooth cutoffs centred on 510 eV (HSE06 and HISS) and 540 eV (DD-r²SCAN and r²SCAN). Each charge's start came from a search of many sites, shapes and spins in r²SCAN and HSE06. HSE06 relaxed those starts. To find two states that a downhill path joins, one charge's structure is then given the other charge and relaxed. Each method relaxed both states at those spins, and followed each along the line through the minima, with closed shells kept unpolarised. Lower electronic states were searched for at both minima's structures, and not at the other points. The points take a looser SCF tolerance than the default, which moved a test's energy by under 0.2 meV. Where the carrier leaves its orbital on the defect, the difference of the two curves is extended as a straight line. Levels have Kumagai and Oba's correction (Phys. Rev. B 89, 195205), and count from that method's own band edges. The ions beyond the cell are added, as a second vibration that a point charge displaces, to the relaxation energies, Huang–Rhys factors, light, barriers and cross-sections. Cross-sections follow Alkauskas, Yan and Van de Walle (Phys. Rev. B 90, 075202), on each method's anharmonic curves. All take HSE06's electron–phonon coupling with the bands within 26 meV of the edge, uncorrected for the cell's charge, and a point charge's Sommerfeld factor at HSE06's harmonic mean mass. That analysis is by our own code. There is no spin–orbit coupling, dispersion term, vibrational entropy or narrowing of the gap by vibrations.", "lab_check": {"result": "This kind missed most of the marks that were set before it was compared with measurements. Only its levels passed. The figures are HSE06's, mostly for Si, Ge and GaN, and no gate oxide or silicon nitride was checked.", "levels": "Passed in HSE06 and DD-r²SCAN, and missed in the other two. 55 of 57 were found, and missed by 0.13 eV on average (10% of the gap), and by up to 0.67. DD-r²SCAN's missed by 0.13, HISS's by 0.18 and r²SCAN's by 0.28. Differences within a host missed by 0.14 eV, which is 90% of their mean size, though those over 0.2 eV had the right sign in 93% of pairs. The only three in oxides (Ga₂O₃ and ZnO) were all about 0.4 eV too shallow (34 to 71% of their depth). HSE06's gaps of GaN and AlN are 8% too narrow, and the other hybrids' 5 to 16% too wide. Oxides' gaps may be further off.", "relaxation_energies": "Missed. 20 were too large by 0.17 eV on average (53% of the measured mean), as an offset and not a factor, and the other hybrids' were larger still. In GaN about 0.07 eV of that comes from how the measured ones are defined. Changes within a host were good to 28%, and those over 0.1 eV had the right sign in 96% of pairs. Ten phonon energies were 37% too low, largely as they leave out the ions beyond the cell.", "light": "Missed. All 16 energies were too low, by 0.45 eV on average (17%; DD-r²SCAN's missed by 12% and HISS's by 11%) and by up to 1.3 in ZnO, though changes over 0.2 eV within a host all had the right sign. Ten widths in GaN were within 11% on average, but their order was unreliable.", "cross_sections": "Missed badly. 30 of 44 got a value. The 16 that release under three times their relaxation energy were off by a median factor of 10, and by up to 10⁵. The other 14 were off by a median factor of about 6,000, and by up to 10¹⁰ or more, nearly all too low, as were all 7 at attractive centres.", "barriers": "Missed. The cross-sections' own had a value for only 11, which missed by 0.02 eV on average, or as much as their size. Of the 16 classical barriers on the curves, 8 were under 0.1 eV, and the rest were 0.12 to 2.3 eV. So a high barrier or a small cross-section here doesn't show that the real capture is slow."}, "known_error": "A random sample, of 69 levels of 25 defects, was repeated in HSE06 in a cell about twice as large, at one k-point. In gaps over 2 eV the levels moved by 0.3% of the gap on average, the relaxation energies by 1.5% of their mean and the barriers by 5% of theirs. In narrower gaps those were 1.3%, 7% and 27%, the last mostly in a few cases. Cross-sections typically moved under twofold, but at worst by over 10⁵ (in Ge). By the later, fuller set of those repeats, about one in nine distances between the minima, and one in seven Huang–Rhys factors, moved by 10% or more. Searching 26 crossings in all coordinates changed their barriers by about 20% of their mean, and lowered 5 by over 0.1 eV. In a small cell, VASP's HSE06 repeated 172 sums of the two relaxation energies to 0.3% of their mean in the wider gaps, and to 0.5% in the narrower. In one more it ended in another electronic state, and was 55% higher. A barrier that rests on an extended curve is rough. Searching 47 defects again, with three times the random moves, found a state that was over 0.1 eV lower at 5 of their 154 stable charges (3%), all in oxides.", "definitions": "Q is the mass-weighted distance along the straight line from the higher charge's minimum (x = 0) to the lower's (x = 1). A charge's relaxation energy is its energy at the other's structure above its own minimum. Its phonon energy is from the cell's curvature along Q about that minimum, and its Huang–Rhys factor counts the phonons in its relaxation. A barrier on the curves is the least classical energy at which the two states meet, with the carrier at its band's edge. Tunnelling or a crossing off the line can make a real activation energy far lower, and a repulsive centre's field adds to it. Marcus's is (released − λ)²/4λ, for the mean relaxation energy λ, where the two are within twofold. A capture is inverted if it releases more than the final charge's relaxation energy. Light's energies are vertical ones, between the level and that band's edge. They're given where they lie in the gap and both charges keep the carrier on the defect, and don't show that it glows. A width is at half height, for a Gaussian. It takes one vibration along the line for all those in the cell, and so is narrower than they would give wherever soft and stiff ones both take part. A cross-section is for direct capture by many phonons alone, into one final structure, and is the coefficient over √(3kT/m), with the density-of-states mass. It leaves out capture through excited or hydrogen-like states, other vibrations, Auger capture and light, so a real one can be far larger. The carrier is taken to be in its band, though many oxides trap holes by themselves. A host's atom between the sites, with an empty site beside it, has sometimes just swung aside by about 1 Å, with its bonds whole. A small v is a vacancy.", "notes_with_values_in_HSE06_unless_they_name_another_method": ["Some of these results are doubtful; see the notes after them."], "band_gap_eV": {"HSE06": 7.82, "DD-r²SCAN": 10.58, "HISS": 8.97, "r²SCAN": 6.61}, "level_above_valence_band_eV": {"HSE06": 2.29, "DD-r²SCAN": 3.79, "HISS": 2.94, "r²SCAN": 1.34}, "distance_between_the_minima_u½Å": {"HSE06": 8.63, "DD-r²SCAN": 9.29, "HISS": 9.02, "r²SCAN": 8.44}, "longest_move_of_an_atom_Å": {"HSE06": 0.75, "DD-r²SCAN": 0.76, "HISS": 0.76, "r²SCAN": 0.74}, "part_of_each_relaxation_energy_from_ions_beyond_the_cell_eV": 0.33, "states": [{"charge": 2, "net_spin_μB": 1, "structure_in_HSE06": "One Si lies between the sites, with 4 O at 1.58 to 1.79 Å. One P lies between the sites, with 1 O at 1.83 Å and 1 Si at 2.31 Å. A 2-fold site of O is empty, 3.09 Å from the Si and 1.28 Å from the P. A 4-fold site of Si is empty, 1.48 Å from the Si and 2.13 Å from the P. The two empty sites are 1.62 Å apart. Those two atoms are 3.42 Å apart.", "relaxation_energy_eV": {"HSE06": 1.79, "DD-r²SCAN": 1.89, "HISS": 1.91, "r²SCAN": 1.58}, "phonon_energy_meV": {"HSE06": 33, "DD-r²SCAN": 34, "HISS": 34, "r²SCAN": 32}, "Huang_Rhys_factor": {"HSE06": 47.0, "DD-r²SCAN": 49.0, "HISS": 50.0, "r²SCAN": 42.0}}, {"charge": 1, "net_spin_μB": 2, "structure_in_HSE06": "One Si lies between the sites, with 4 O at 1.58 to 1.81 Å. One P lies 0.54 Å from a 2-fold site of O, with 1 Si at 2.18 Å. A 4-fold site of Si is empty, 1.45 Å from the Si and 1.68 Å from the P. Those two atoms are 3.08 Å apart.", "relaxation_energy_eV": {"HSE06": 3.27, "DD-r²SCAN": 3.59, "HISS": 3.53, "r²SCAN": 3.17}, "phonon_energy_meV": {"HSE06": 15, "DD-r²SCAN": 15, "HISS": 15, "r²SCAN": 15}, "Huang_Rhys_factor": {"HSE06": 200.0, "DD-r²SCAN": 220.0, "HISS": 210.0, "r²SCAN": 190.0}}], "electron_capture": {"reaction": "P_O(+2) + e⁻ → P_O(+1)", "centre": "attractive", "energy_released_eV": {"HSE06": 5.54, "DD-r²SCAN": 6.79, "HISS": 6.03, "r²SCAN": 5.27}, "barrier_rests_on_an_extended_curve_in": "r²SCAN", "barrier_on_the_curves_eV": {"DD-r²SCAN": "not found, as too few points count"}, "Marcus's_barrier_eV": {"HSE06": 0.89, "DD-r²SCAN": 1.49, "HISS": 1.01}, "emitted_light_eV": {"HSE06": 2.27, "DD-r²SCAN": 3.19, "HISS": 2.51, "r²SCAN": 2.1}, "its_width_at_0_K_eV": {"HSE06": 0.7, "DD-r²SCAN": 0.71, "HISS": 0.71, "r²SCAN": 0.69}, "absorbed_light_that_frees_the_carrier_eV": {"HSE06": 7.32, "DD-r²SCAN": 8.68, "HISS": 7.95}, "doubts_on_the_cross_section": "In HSE06 the curves cross close to the minimum at which the coupling was taken, where a coupling that is linear in the move vanishes, so the cross-section may be off tenfold or more, mostly by being too small. An attractive centre often captures much faster through its hydrogen-like states.", "direct_multiphonon_cross_section_at_300_K_cm²": {"HSE06": 7.7e-21, "HISS": 5.8e-22, "r²SCAN": 2.1e-19}, "its_range_among_the_hybrids_in_decades": 1.1, "in_HSE06": {"coupling_eV_per_u½Å": 0.072, "coupling_taken_at": "P_O(+2)", "Sommerfeld_factor_at_300_K": 51.0, "coefficient_at_300_K_cm³_per_s": 1.3e-13, "cross_section_cm²": {"150 K": 2.6e-21, "450 K": 2.9e-20}, "its_activation_energy_near_300_K_eV": 0.07}}, "hole_capture": {"reaction": "P_O(+1) + h⁺ → P_O(+2)", "centre": "repulsive", "energy_released_eV": {"HSE06": 2.29, "DD-r²SCAN": 3.79, "HISS": 2.94, "r²SCAN": 1.34}, "barrier_rests_on_an_extended_curve_in": "HISS and r²SCAN", "barrier_on_the_curves_eV": {"HSE06": "not found, as the level stops moving", "DD-r²SCAN": "not found, as the level stops moving", "HISS": "0.1 to 0.3, by where the extension begins", "r²SCAN": 0.06}, "Marcus's_barrier_eV": {"HSE06": 0.01, "DD-r²SCAN": 0.1, "HISS": 0.0}, "emitted_light_eV": {"HSE06": 0.5, "DD-r²SCAN": 1.9, "HISS": 1.03}, "absorbed_light_that_frees_the_carrier_eV": {"HSE06": 5.56, "DD-r²SCAN": 7.39, "HISS": 6.47, "r²SCAN": 4.51}, "no_cross_section": "No usable electron–phonon coupling was obtained."}, "agreement_between_methods": {"the_level_lies": {"in the gap's lower half": "HSE06, DD-r²SCAN, HISS and r²SCAN"}, "the_electron's_capture_is": {"inverted": "HSE06, DD-r²SCAN, HISS and r²SCAN"}, "the_hole's_capture_is": {"inverted": "HSE06, DD-r²SCAN and HISS", "not inverted": "r²SCAN"}, "range_of_λ_among_the_hybrids_as_percent_of_its_mean": 8}, "atoms_in_HSE06": {"orbital_that_takes_the_carrier": "By Löwdin's projections at x = 0.43 and one k-point, which can make like atoms differ, it has 76% on P1 (mostly p) and 11% on O5 (mostly p), and 0% on the half of the atoms that is furthest from the defect.", "bonds_and_near_distances_that_change_most_Å_from_+2_to_+1": ["P1–O5 1.828 → 3.149", "Si3–O5 1.752 → 1.614", "Si2–P1 2.312 → 2.178", "Si4–O5 1.732 → 1.610", "Si4–O8 1.586 → 1.616", "O7–Si3 1.581 → 1.609"], "columns": "atom | place at x = 0, in Å from the defect's middle | move to x = 1, in Å | moments at x = 0 and 1, in μB | Bader charges likewise", "nearest_atoms": ["Si1 | -1.39 0.60 -1.25 | 0.02 0.02 0.04 | 0.00 0.03 | 3.33 3.32", "P1 | 1.44 0.10 0.62 | -0.64 -0.36 0.17 | 0.75 1.52 | 0.17 -0.57", "O1 | -1.76 -0.94 -1.22 | -0.01 0.02 -0.03 | 0.00 0.02 | -1.66 -1.67", "O2 | -1.57 1.27 0.17 | -0.14 0.07 -0.02 | 0.00 0.02 | -1.68 -1.68", "O3 | 0.06 0.75 -1.89 | 0.02 0.05 0.06 | 0.02 0.02 | -1.67 -1.68", "Si2 | 1.28 -2.02 1.52 | -0.23 -0.24 0.09 | 0.05 0.13 | 3.14 3.15", "O4 | -2.34 1.56 -2.41 | 0.03 0.01 -0.01 | 0.00 0.00 | -1.70 -1.70", "O5 | 3.19 0.63 0.71 | 0.40 0.51 -0.35 | 0.04 0.02 | -1.62 -1.68", "O6 | 0.02 -2.18 2.51 | -0.06 -0.48 0.22 | 0.01 0.02 | -1.67 -1.68", "Si3 | 3.36 2.11 1.63 | 0.09 0.15 -0.12 | 0.01 0.01 | 3.34 3.35", "Si4 | 4.42 -0.24 -0.15 | 0.07 0.18 -0.09 | 0.01 0.01 | 3.34 3.35", "O7 | 2.93 3.30 0.69 | -0.01 0.32 0.15 | 0.00 0.00 | -1.67 -1.67", "O8 | 5.24 0.70 -1.13 | 0.27 -0.17 -0.22 | 0.00 0.00 | -1.67 -1.67"]}, "curves_in_HSE06": {"columns": "x | Q in u½Å | the cell's energy in eV above its own minimum, of P_O(+2) | of P_O(+1). Brackets mark a point that the curve leaves out, as one charge's electrons are changing their state there or before it, and a dash one that wasn't obtained.", "points": ["-0.38 | -3.25 | 2.658 | –", "-0.30 | -2.59 | 1.449 | (5.841)", "-0.22 | -1.86 | 0.626 | 4.826", "-0.16 | -1.39 | 0.311 | 4.282", "0.00 | 0.00 | 0.000 | 2.937", "0.14 | 1.23 | 0.129 | 1.999", "0.29 | 2.46 | 0.387 | 1.286", "0.43 | 3.70 | 0.666 | 0.768", "0.57 | 4.93 | 0.922 | 0.407", "0.71 | 6.16 | 1.149 | 0.173", "0.86 | 7.39 | (1.353) | 0.042", "1.00 | 8.63 | (1.456) | 0.000", "1.26 | 10.86 | (1.793) | 0.136", "1.54 | 13.31 | (2.423) | 0.624", "1.80 | 15.49 | (3.311) | 1.441", "2.04 | 17.55 | (4.533) | 2.642"]}, "host_crystal": {"primitive_cell_Å": ["4.9192 0.0000 0.0000", "-2.4596 4.2602 0.0000", "0.0000 0.0000 5.4160"], "supercell_matrix": [[-2, 1, 0], [-2, -3, 0], [2, 1, 2]], "nearest_image_Å": 13, "means_over_directions_in_r²SCAN": {"optical_permittivity": 2.4, "static_permittivity": 4.5, "mean_longitudinal_optical_phonon_meV": 124}, "masses_of_one_band_and_valley_in_HSE06": {"electron": {"density_of_states": 0.49, "harmonic_mean": 0.49}, "hole": {"density_of_states": 4.2, "harmonic_mean": 3.0}}}, "notes_on_the_results": {"notes_with_values_in_HSE06_unless_they_name_another_method": ["In P_O(+2), P has left its site.", "This P_O(+1) lies 0.35 eV above the lowest that was found at that charge, and so is metastable. The level between the two charges' lowest states is at 1.94 eV from the valence band's edge.", "At the other charge's structure P_O(+1) has a lower electronic state than the one whose values are given: by 0.96 eV in r²SCAN (net spin 0 μB).", "In HSE06 and DD-r²SCAN the level stops moving along the line before it reaches the valence band. An excited state, which an extended curve may follow, or other motions could still take it there, so this doesn't show that holes are captured slowly.", "In HSE06, DD-r²SCAN, HISS and r²SCAN the carrier changes its orbital on the defect between the minima. The curves keep to one orbital, so barriers beyond that change are less sure.", "In HSE06, DD-r²SCAN, HISS and r²SCAN an atom moves by over 0.6 Å, so one straight vibration describes the change only roughly.", "A level that involves a strongly relaxed state can depend on the cell. "]}, "run_times": ["HSE06 relaxation and search for lower electronic states in our DFT code, 4 runs (144 atoms): 17 to 31 s each on one H200.", "HSE06 in our DFT code: both charges' relaxations, the points of both curves, and the searches for lower electronic states (144 atoms): 201 s on one H200.", "HSE06 relaxation of the perfect supercell, and band edges in the primitive cell, in our DFT code (144 atoms): 15 s on one H200.", "HSE06 electron–phonon couplings with the band edges in our DFT code (144 atoms): 122 s on one H200.", "DD-r²SCAN in our DFT code: both charges' relaxations, the points of both curves, and the searches for lower electronic states (144 atoms): 336 s on one H200.", "DD-r²SCAN relaxation of the perfect supercell, and band edges in the primitive cell, in our DFT code (144 atoms): 14 s on one H200.", "HISS in our DFT code: both charges' relaxations, the points of both curves, and the searches for lower electronic states (144 atoms): 289 s on one H200.", "HISS relaxation of the perfect supercell, and band edges in the primitive cell, in our DFT code (144 atoms): 24 s on one H200.", "r²SCAN in our DFT code: both charges' relaxations, the points of both curves, and the searches for lower electronic states (144 atoms): 537 s on 32 vCPUs (AMD EPYC).", "r²SCAN relaxation of the perfect supercell, and band edges in the primitive cell, in our DFT code (144 atoms): 10 s on 32 vCPUs (AMD EPYC)."]}